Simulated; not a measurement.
{"formula": "Sr3Ga2ZrO8", "space_group": "P-3m1", "property": "spin–orbit splittings at the band edges", "method": {"name": "r²SCAN with spin–orbit coupling", "program": "dft", "known_error": "In our tests on 11 semiconductors with no atom heavier than tellurium, r²SCAN's split-off energies were typically 5% under the measured ones (in Carrier and Wei, arXiv:cond-mat/0403409), while its gaps are usually too narrow, and its spin splittings have had only one test against measurement (Sakano et al., arXiv:1205.3005)."}, "notes": ["The bands, and so the gap, were made self-consistent with spin–orbit coupling, with no atom moved.", "The crystal has an inversion, which with time reversal keeps every level twofold, so no band's spins are split.", "The remaining notes are on the crystal's structure and ground state.", "The gap in r²SCAN is typically 20 to 30% too narrow, by our tests."], "values": {"r²SCAN_gap_without_the_coupling_eV": 4.2, "r²SCAN_gap_with_the_coupling_eV": 4.2, "valence_top_at": "K", "conduction_bottom_at": "Γ", "valence_spin_splitting_meV": 0, "valence_spin_splitting_coefficient_α_eV_Å": 0, "conduction_spin_splitting_meV": 0, "conduction_spin_splitting_coefficient_α_eV_Å": 0}, "structure": {"cell": {"a": 5.705, "c": 7.162}, "sites": [["Sr", "1a", 0, 0, 0], ["Sr", "2d", "1/3", "2/3", 0.3552], ["Ga", "2d", "1/3", "2/3", 0.7971], ["Zr", "1b", 0, 0, 0.5], ["O", "2d", "1/3", "2/3", 0.042], ["O", "6i", 0.1672, 0.8328, 0.6744]], "relaxed_in": "r²SCAN", "starting_structure": "a calculated one from the Alexandria database"}, "ground_state": {"method": "r²SCAN", "program": "dft", "energy_above_hull_meV_per_atom": 79, "magnetic_order": "none"}, "notes_on_the_results": {"notes": ["Without the coupling, neither edge is a threefold level that lies clear of the other bands, so no split-off energy is given."]}, "run_times": {"this_property": ["r²SCAN+SOC single point with band energies (14 atoms, 4×4×4 k-mesh, with a search for the band edges over many further k-points): 11 s on 16 vCPUs (AMD EPYC)."]}}